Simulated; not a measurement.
{"formula": "K2TcF6", "space_group": "P-3m1", "property": "dielectric response", "method": {"name": "r²SCAN finite displacements for the vibrations and the Born charges, by forces and Berry phases, and HSE06 perturbation theory for the electronic permittivity, at 0 K, in its magnetic order and averaged over that order's domains", "program": "dft", "known_error": "In our tests of this method on magnetic insulators in which HSE06 gave a value, most of them with a U, the electronic permittivity was typically 5% from the measured one (12 crystals, whose mean errors reached 10%), and the static one typically 7% (15, many measured at room temperature, whose mean errors reached 21%), but no tested crystal had a moment on a 4d or 5d metal."}, "notes": ["Perturbation theory here doesn't take r²SCAN with spin, so the electronic permittivity is HSE06's, on the same structure.", "The indices and the reflectance, at normal incidence, hold well below the gap and above the vibrations, and the polarisability is by Clausius and Mossotti's relation. A single permittivity is a mean over directions, and the single index and the reflectance follow from the mean electronic permittivity. The principal indices are listed lowest first, and the birefringence is their spread.", "Tensors have x along a and y in the plane of a and b, and a Born tensor is that of the atom at its site's listed position, with a row for each direction of the field.", "The listed frequencies are harmonic, at Γ and transverse, with each degenerate set given once. Stability away from Γ wasn't calculated.", "The remaining notes are on the crystal's structure and ground state.", "r²SCAN can choose the wrong magnetic order, or give one to a crystal that really has none."], "caution": "The crystal's structure or ground state is in some doubt; see the notes after the results.", "structure": {"cell": {"a": 5.792, "c": 4.582}, "sites": [["K", "2d", "1/3", "2/3", 0.2934], ["Tc", "1a", 0, 0, 0], ["F", "6i", 0.1625, 0.8375, 0.7696]], "relaxed_in": "r²SCAN", "starting_structure": "a measured one from the Crystallography Open Database"}, "values": {"static_permittivity": 6.65, "electronic_permittivity": 2.21, "ionic_permittivity": 4.44, "refractive_index": 1.49, "principal_refractive_indices": [1.472, 1.495, 1.495], "birefringence": 0.023, "reflectance_below_the_gap": 0.038, "electronic_polarisability_Å3_per_formula_unit": 9.15, "static_permittivity_tensor": [[6.71, 0, 0], [0, 6.71, 0], [0, 0, 6.53]], "electronic_permittivity_tensor": [[2.24, 0, 0], [0, 2.24, 0], [0, 0, 2.17]], "born_charges_e": [{"site": "K", "mean": 1.26, "tensor": [[1.27, 0, 0], [0, 1.27, 0], [0, 0, 1.22]]}, {"site": "Tc", "mean": 3.74, "tensor": [[3.83, 0, 0], [0, 3.83, 0], [0, 0, 3.55]]}, {"site": "F", "mean": -1.04, "tensor": [[-1.27, 0.37, 0.48], [0.37, -0.85, -0.27], [0.49, -0.28, -1.0]]}], "infrared_active_frequencies_cm-1": [105, 117, 210, 234, 267, 555, 559], "permittivity_that_each_adds": [1.14, 2.46, 0.0, 0.13, 0.11, 0.18, 0.41], "other_optical_frequencies_cm-1": [39, 88, 108, 124, 216, 231, 250, 516, 604], "highest_polar_longitudinal_frequency_cm-1": 638}, "ground_state": {"method": "r²SCAN", "program": "dft", "energy_above_hull_meV_per_atom": 0, "magnetic_order": "antiferromagnetic"}, "notes_on_the_results": {"notes": ["Of the 4.44 that the ions add to the mean permittivity, 2.46 comes from the vibration at 117 cm⁻¹ (kinetic energy 73% K and 18% F), 1.14 from that at 105 cm⁻¹ (73% K, 14% F and 13% Tc) and 0.41 from that at 559 cm⁻¹ (68% F and 32% Tc). The polar vibrations' mean frequency, weighted by what each adds and taken over inverse squares, is 124 cm⁻¹.", "The lowest optical vibration's kinetic energy is 100% F, and the highest one's 100% F.", "The structure's symmetry forbids piezoelectricity.", "For comparison, the crystal was relaxed again and calculated wholly in PBEsol, with a U of 3.5 eV on Tc. Its volume there is 1.4% larger. Its gap on the k-mesh is then 3.57 eV. That gives a mean electronic permittivity of 2.34 and a static one of 8.46, with the lowest vibration at 21i cm⁻¹. That relaxation, and any run in PBEsol with phonons or Berry phases, count in this record's times, but not in its values.", "The remaining notes are on the crystal's structure and ground state.", "Without a U, the gap in r²SCAN of a compound with moments on an open d shell can be several times too narrow."]}, "run_times": {"this_property": ["r²SCAN finite-difference Γ-point phonons with their ground state (18 atoms, 60 k-points, spin-polarised): 2.5 min on 16 vCPUs (AMD EPYC).", "r²SCAN single point with Berry-phase polarisation, 17 runs (18 atoms, 5×5×5 k-mesh, spin-polarised): 10 to 35 s each on 16 vCPUs (AMD EPYC), summing to 7.3 min.", "HSE06 single point (18 atoms, 18 k-points, spin-polarised): 27 s on 16 vCPUs (Intel Xeon).", "HSE06 DFPT permittivity and Born charges with their ground state (18 atoms, 18 k-points, further k-points of its own for the field's response, spin-polarised): 1.9 min on 32 vCPUs (AMD EPYC).", "PBEsol+U single point (18 atoms, 36 k-points, spin-polarised): 10 s on 4 vCPUs (AMD EPYC).", "PBEsol+U single point (18 atoms, 160 k-points, spin-polarised): 24 s on 16 vCPUs (AMD EPYC).", "PBEsol+U relaxation (18 atoms, 36 k-points, spin-polarised, 5 steps): 9 s on 16 vCPUs (AMD EPYC).", "PBEsol+U single point with band energies, 2 runs (18 atoms, 160 k-points, spin-polarised): 22 s (bands at 42 k-points) and 23 s (bands at 84 k-points) on 16 vCPUs (AMD EPYC).", "PBEsol+U DFPT Γ-point phonons, permittivity and Born charges with their ground state (18 atoms, 36 k-points, further k-points of its own for the field's response, spin-polarised): 68 s on 16 vCPUs (AMD EPYC).", "Together these used 4.4 vCPU-hours."]}}